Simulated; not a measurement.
{"formula": "KPbB5O9", "space_group": "P2_1/c", "property": "band gap under pressure", "method": {"name": "r²SCAN, from cells of slightly less and more volume with the shape and atoms relaxed, at 0 K", "program": "dft", "known_error": "In our tests of r²SCAN on nine mostly stiff crystals without moments, the gap's dE/d ln V was on average 1.0 eV from the measured one and its dE/dP 7 meV per GPa, though a soft crystal's error per GPa can be many times that."}, "notes": ["The slopes leave out spin–orbit coupling, which can change them.", "The remaining notes are on the crystal's structure and ground state.", "The gap in r²SCAN is typically 20 to 30% too narrow, by our tests.", "With spin–orbit coupling a gap in r²SCAN is usually too narrow, so it needn't be nearer the real one than the gap without."], "caution": "Some of these results are doubtful; see the notes after them.", "values": {"gap_slope_with_pressure_meV_per_GPa": null, "gap_slope_with_log_volume_eV": null, "least_direct_gap_slope_with_log_volume_eV": null, "hydrostatic_bulk_modulus_GPa": 26.1}, "structure": {"cell": {"a": 6.736, "b": 8.43, "c": 13.728, "beta": 94.61}, "sites": [["K", "4e", 0.0149, 0.1489, 0.0972], ["Pb", "4e", 0.4081, 0.0189, 0.7313], ["B", "4e", 0.0257, 0.7087, 0.6839], ["B", "4e", 0.115, 0.0175, 0.311], ["B", "4e", 0.3189, 0.23, 0.3949], ["B", "4e", 0.3213, 0.6833, 0.5739], ["B", "4e", 0.4606, 0.1731, 0.0589], ["O", "4e", 0.0455, 0.6176, 0.2062], ["O", "4e", 0.1188, 0.6298, 0.7708], ["O", "4e", 0.1309, 0.6692, 0.5969], ["O", "4e", 0.1824, 0.1659, 0.8368], ["O", "4e", 0.2791, 0.0633, 0.3691], ["O", "4e", 0.3151, 0.2466, -0.0006], ["O", "4e", 0.356, 0.6432, 0.4791], ["O", "4e", 0.4295, 0.1334, 0.1513], ["O", "4e", 0.4748, 0.736, 0.6374]], "relaxed_in": "r²SCAN", "starting_structure": "a calculated one from the Materials Cloud three-dimensional crystals database, as copied in the data set Massive Atomic Diversity"}, "ground_state": {"method": "r²SCAN", "program": "dft", "energy_above_hull_meV_per_atom": 0, "band_gap_eV": 5.07, "band_gap_with_spin_orbit_eV": 4.52, "magnetic_order": "none"}, "notes_on_the_results": {"notes": ["With 2% less and more volume (steps of 0.02 in ln V), and the shape and atoms relaxed, the pressure changes by +0.57 and −0.48 GPa, which is a bulk modulus of 26.1 GPa. Each 1% of volume changes a by 0.12%, b by 0.45% and c by 0.42%, and the angles too.", "The r²SCAN gap changes by +40 meV when squeezed and by −28 meV when stretched. Those make no single slope. The squeezed side alone gives a dE/d ln V of −1.99 eV and the stretched side −1.38, and neither counts as a result.", "The least direct gap changes by +36 meV when squeezed and by −27 meV when stretched. Those make no single slope. The squeezed side alone gives a dE/d ln V of −1.80 eV and the stretched side −1.36, and neither counts as a result.", "The remaining notes are on the crystal's structure and ground state.", "The ground state's band edges weren't searched for again with spin–orbit coupling, so its gap with that may be too wide."]}, "run_times": {"this_property": ["r²SCAN relaxation in a fixed cell, 7 runs (64 atoms, 48 k-points): from 25 s (4 steps) to 2.5 min (6 steps) on 16 vCPUs, summing to 12 min.", "r²SCAN single point with band energies, 3 runs (64 atoms, 18 k-points, bands at 38 k-points): 28 to 35 s each on 16 vCPUs (Intel Xeon), summing to 97 s.", "Together these used 3.7 vCPU-hours."]}}